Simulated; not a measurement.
{"subject": "Diffusion of one Ir adatom on Nb(110)", "series": ["Adatoms on Nb(110), in which the adatom changes", "Ir adatoms on metals' bcc (110) faces, in which the substrate's metal changes"], "substrate": "The cell has Nb₆₄ and one adatom, in 11.41 × 11.41 Å at 109°, and is 22.5 Å high. It was cut from the bcc crystal (a = 3.294 Å in r²SCAN+rVV10), with close-packed rows along x, and its lowest 32 atoms are held. The clean slab was relaxed in each semilocal method, also from one random shake, which found nothing lower by over 0.02 eV. No other reconstruction was tried, whatever the real face does.", "method": {"r²SCAN+rVV10": "Plane-wave PAW in the DFT code, with a cutoff of 570 eV (the middle of a smooth one), 3 × 3 k-points centred on Γ, Gaussian smearing of 0.15 eV extrapolated to zero, and a dipole correction. Sites and saddles were run without spin, unless a test of each found a lower magnetic state. Each site and saddle is converged to 0.03 eV/Å on DFT's own forces, and each saddle's DFT curvature along its path is negative or nearly zero, unless a doubt says otherwise. Forces had an SCF tolerance of 1e-6 eV an atom, which is looser than the default. Each energy had the default, and the program's search for lower electronic states.", "PBEsol": "Converged in the same way at its own lattice constant (-0.7%), with a cutoff of 420 eV. Its points began at r²SCAN+rVV10's, and it had no search of its own for other sites or paths.", "RPBE": "Converged in the same way at its own lattice constant (+1.1%), with a cutoff of 420 eV. Its points began at r²SCAN+rVV10's, and it had no search of its own for other sites or paths.", "search": "The learned potential PET-MAD-S v1.6.0 and then PET-OMAD-S v1.0.0, corrected to this case's 9 r²SCAN+rVV10 points, proposed the structures. From 6 unlike places it found 1 site and traced 2 paths between sites, and 1 exchange with one surface atom, of which DFT followed the lowest if it came within about 0.6 eV of the hops. Every energy here is DFT's, but which sites a saddle joins, and the stability of each point in other directions, rest on that corrected potential. An exchange that DFT didn't follow can still end far below the adatom's lowest site.", "left_out": "The energies have no zero-point or thermal part, and no spin–orbit coupling. The cell is neutral, and the surface has no defects but those named."}, "known_errors": ["Against 87 measured barriers on flat faces, mostly of metals, r²SCAN+rVV10's median error is 26% (0.08 eV), more often too high than too low, which misses our mark of 20%. Between cases that share an adatom or a substrate and differ by over 0.1 eV, it has the right order in 169 of 186 pairs, with a mean error of 47% of the mean difference. The measurements have errors too, and those of different laboratories sometimes differ severalfold. On the 67 that all three have, the median errors are 25% in r²SCAN+rVV10, 26% in PBEsol and 19% in RPBE.", "Against 26 measured adsorption energies of metal atoms, nearly all on metals, r²SCAN+rVV10's median error is 26% (0.53 eV; always guessing the measured median gives 15%), and it binds too strongly in 21. That misses our mark of 10%.", "A harder search from other starts, begun on another potential, was made for 24 random cases of this sort. It changed none of 31 barriers by over 0.03 eV, and 2 more had a value in only one of the searches. Rearranged structures are only met by chance, and it met one over 0.1 eV below the usual search's lowest in 1 of those cases. In one its lowest site was 1.6 eV (20%) higher.", "In 15 random cases on flat metals, two more layers with a finer k-mesh and more vacuum changed barriers by a mean of 0.01 eV (2% of their mean size) and at most 0.03 eV, and adsorption energies by a mean of 0.04 eV (1% or less of their mean size) and at most 0.14 eV. In 1 case the larger cell gave no barrier. In one more the two cells' lowest sites were unlike structures, 2.8 eV apart.", "In 11 random cases on flat metals, a wider cell changed barriers by a mean of 0.01 eV (3% of their mean size) and at most 0.07 eV, and adsorption energies by a mean of 0.04 eV (1% of their mean size) and at most 0.11 eV. In one more the two cells' lowest sites were unlike structures, 1.1 eV apart."], "meanings": "An adsorption energy is from the clean slab and the free atom, and is negative where the atom binds. A barrier for hopping is the highest saddle on the lowest route that was found from the adatom's lowest site to a copy of it, less that site's energy. A structure counts as rearranged, and not as a site, if an atom of the slab has left its place, or if the adatom lies over 2 Å below where it would touch the slab from above (by covalent radii).", "energies_eV": {"barrier for hopping, in the easiest direction": {"r²SCAN+rVV10": 0.601, "PBEsol": 0.625, "RPBE": 0.582}, "adsorption energy": {"r²SCAN+rVV10": -7.736, "PBEsol": -8.333, "RPBE": -7.002}}, "agreement_between_methods": ["The barrier for hopping spans 0.043 eV among these 3 methods, or 7% of their mean size.", "The adsorption energy spans 1.331 eV among these 3 methods, or 17% of their mean size.", "They agree on the sign of each energy that more than one of them gives."], "rates_per_second": {"about": "At 25, 100, 250 and 400 °C, for crossing one copy of that saddle from the site that its barrier counts from, by transition-state theory with no tunnelling or recrossing. Every method takes r²SCAN+rVV10's prefactors, which treat the adatom alone, on a held slab, as a quantum harmonic oscillator. The prefactors haven't been checked against measurements, and an error of 0.1 eV in a barrier changes a rate 49-fold at 25 °C and 5.6-fold at 400 °C.", "hopping, in the easiest direction": {"prefactor": "9.8e11, 9.8e11, 9.8e11, 9.8e11 (from vibrations of 1.0, 3.1 and 4.9 THz at the site, and 3.0 and 4.9 THz across the saddle)", "r²SCAN+rVV10": "6.8e1, 7.4e3, 1.6e6, 3.1e7", "PBEsol": "2.7e1, 3.5e3, 9.3e5, 2.0e7", "RPBE": "1.4e2, 1.3e4, 2.4e6, 4.3e7", "fastest_over_slowest": "5.3, 3.8, 2.6, 2.1"}}, "routes_in_r²SCAN+rVV10": {"barrier for hopping, in the easiest direction": "Routes of this height span the whole plane. On the corrected potential one of them has 1 move, of 2.9 Å, and advances by (2.9, 0.0) Å."}, "sites_and_saddles_in_r²SCAN+rVV10": {"lowest site": {"place": "a long bridge (the lattice's own site)", "nearest_neighbours_A": "2 Nb at 2.44, 1 Nb at 2.84, 1 Nb at 2.86", "height_over_the_clean_slab's_outermost_atom_A": 1.76, "most_displaced_atom_of_the_slab": "Nb, by 0.12 Å", "adatom's_Bader_charge_e": -1.14, "adatom's_Hirshfeld_moment_muB": 0.0, "change_in_the_work_function_eV": -0.13, "atoms_around_the_adatom_A": "Ir 0.00 0.00 0.00; Nb -0.98 -1.37 -1.77; Nb 0.96 1.38 -1.77; Nb 1.89 -1.34 -1.65; Nb -1.90 1.35 -1.65; Nb -0.01 0.00 -4.02"}, "saddle of the hop": {"energy_over_the_lowest_site_eV": 0.601, "place": "a short bridge", "nearest_neighbours_A": "2 Nb at 2.40", "height_over_the_clean_slab's_outermost_atom_A": 1.79, "most_displaced_atom_of_the_slab": "Nb, by 0.21 Å", "adatom's_Bader_charge_e": -1.12, "adatom's_Hirshfeld_moment_muB": 0.0, "change_in_the_work_function_eV": -0.13, "adatom's_rough_share_of_the_motion_along_the_path": 0.92, "atoms_around_the_adatom_A": "Ir 0.00 0.00 0.00; Nb 0.58 -1.46 -1.82; Nb -0.58 1.46 -1.82; Nb -2.24 -1.27 -1.66; Nb 2.24 1.27 -1.66; Nb 3.41 -1.41 -1.77; Nb -3.41 1.41 -1.77"}}, "clean_surface": {"work_function_eV": {"r²SCAN+rVV10": 4.67, "PBEsol": 4.6, "RPBE": 4.35}, "top_layer's_d_band_centre_from_the_Fermi_level_eV": {"r²SCAN+rVV10": {"Nb": 0.98}}}, "free_atom": {"moment_muB": {"r²SCAN+rVV10": 3.0, "PBEsol": 3.0, "RPBE": 3.0}}, "run_times": ["r²SCAN+rVV10 relaxation of a bulk metal in the DFT code (1 atoms): 10 s on 8 vCPUs (AMD EPYC).", "r²SCAN+rVV10 relaxation of a clean slab (64 atoms): 424 s on 16 vCPUs (AMD EPYC).", "search for sites and paths on the learned potential PET-MAD-S v1.6.0 (65 atoms): 292 s on 8 vCPUs (AMD EPYC).", "r²SCAN+rVV10 single points that steer the search in the DFT code, 4 runs (65 atoms): 12 to 25 s each on one H100.", "search for sites and paths on the learned potential PET-OMAD-S v1.0.0, corrected to the DFT points so far, 3 runs (65 atoms): 75 to 83 s each on 8 vCPUs (Intel Xeon).", "r²SCAN+rVV10 points that settle a minimum, and its search for lower states, in the DFT code (65 atoms): 45 s on one H100.", "r²SCAN+rVV10 points that settle a saddle, and its search for lower states, in the DFT code (65 atoms): 58 s on one H100.", "r²SCAN+rVV10 single point of a clean slab, with the search for lower states, in the DFT code (64 atoms): 35 s on one H100.", "r²SCAN+rVV10 states of a free atom in the DFT code (1 atoms): 242 s on 8 vCPUs (AMD EPYC).", "r²SCAN+rVV10 single points for the adatom's vibrations in the DFT code, 2 runs (65 atoms): 27 to 33 s each on one H100.", "PBEsol relaxation of a bulk metal in the DFT code (1 atoms): 8 s on 8 vCPUs (AMD EPYC).", "PBEsol relaxation of a clean slab, 2 runs (64 atoms): 22 to 318 s each on 16 vCPUs (AMD EPYC).", "PBEsol single point of a clean slab, with the search for lower states, in the DFT code (64 atoms): 333 s on 16 vCPUs (AMD EPYC).", "PBEsol states of a free atom in the DFT code (1 atoms): 30 s on 8 vCPUs (AMD EPYC).", "PBEsol points that settle a minimum, and its search for lower states, in the DFT code (65 atoms): 28 s on one H100.", "PBEsol points that settle a saddle, and its search for lower states, in the DFT code (65 atoms): 33 s on one H100.", "RPBE relaxation of a bulk metal in the DFT code (1 atoms): 8 s on 8 vCPUs (AMD EPYC).", "RPBE relaxation of a clean slab, 2 runs (64 atoms): 37 to 348 s each on 16 vCPUs (AMD EPYC).", "RPBE single point of a clean slab, with the search for lower states, in the DFT code (64 atoms): 356 s on 16 vCPUs (AMD EPYC).", "RPBE states of a free atom in the DFT code (1 atoms): 49 s on 8 vCPUs (AMD EPYC).", "RPBE points that settle a minimum, and its search for lower states, in the DFT code (65 atoms): 35 s on one H100.", "RPBE points that settle a saddle, and its search for lower states, in the DFT code (65 atoms): 35 s on one H100."]}